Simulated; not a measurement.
{"formula": "SiS2", "space_group": "Ibam", "property": "relaxed structure and ground state", "method": {"name": "B3LYP", "program": "dft", "in_general": "The crystal is relaxed with density functional theory in a plane-wave PAW code, using B3LYP, a hybrid functional that was fitted to molecules, with a fifth of exact exchange, with spin. DFT starts from a learned potential's guess (PET-MAD or PET-OMat) where that lies near the starting structure, and from the starting structure too where the guess goes far. A few collinear magnetic orders are tried wherever a moment survives, and the relaxation keeps the starting symmetry unless such an order lowers it. All this is at 0 K, for perfectly ordered crystals, without zero-point energy, spin–orbit coupling, a Hubbard U or long-range dispersion forces. Here r²SCAN relaxes each crystal first and searches its magnetic orders. B3LYP then relaxes it again on a coarser k-mesh, and its energy is corrected to the usual mesh by the change that r²SCAN shows between the two. In HSE06, where we tested it, that leaves an error of about 2 meV per atom in an insulator, and up to 20 in a metal. Where both functionals give a crystal no moments and a gap of over 0.15 eV, and r²SCAN shows that the coarser mesh displaces its structure, that is corrected in the same way."}, "caution": "Some of these results are doubtful; see the notes after them.", "values": {"volume_Å3_per_atom": 75.82, "density_g_per_cm3": 0.67, "formation_energy_eV_per_atom": -0.767, "band_gap_eV": 4.88, "least_direct_gap_eV": 5.32, "magnetic_order": "none"}, "structure": {"cell": {"a": 9.67, "b": 16.685, "c": 5.639}, "sites": [["Si", "4a", 0, 0, 0.25], ["S", "8j", 0.1182, 0.0685, 0]], "relaxed_in": "B3LYP", "starting_structure": "a measured one from the Crystallography Open Database", "before_relaxation": {"space_group": "Ibam", "cell": {"a": 5.6, "b": 9.55, "c": 5.53}, "sites": [["Si", "4a", 0, 0, 0.25], ["S", "8j", 0.208, 0.119, 0]]}}, "measured": ["The calculation began from the structure of COD 1010272 (Zintl and Loosen, Zeitschrift für Physikalische Chemie, 1935, doi:10.1515/zpch-1935-17428)."], "notes_on_the_results": {"notes": ["Relaxed SiS₂: space group Ibam, 6 atoms in the primitive cell, 75.82 Å³ per atom, 0.67 g/cm³", "Neighbours: Si has 4 S at 2.15 Å [SiS₄ tetrahedron, angles 98 to 116°]. S has 2 Si at 2.15 Å (82° apart). The shortest Si–Si distance is 2.82 Å.", "The strongest bonds, judged by their lengths, form chains, and the shortest contact between those is S–S at 7.15 Å.", "Formation energy: −0.767 eV per atom, from Si (space group Fd-3m) and orthorhombic S₈ (space group Fddd).", "Magnetism: no moments.", "r²SCAN had relaxed the crystal to 26.55 Å³ per atom.", "Band gap (B3LYP): 4.88 eV, indirect, from the zone-boundary point k = (0.5, 0.5, 0) to a point near k = (0, 1, 0.4). The least direct gap is 5.32 eV, at a point near k = (0.06, 0.92, 0.23). On this structure r²SCAN's gap is 3.85 eV, and its least direct gap is 4.28 eV. Here k is in the reciprocal axes of the conventional cell."], "on_the_method": {"caveats": ["Its layers, chains or molecules are all but unbound in this functional, so its volume probably depends on where the relaxation stopped."]}}, "run_times": {"this_calculation": ["r²SCAN single point, 3 runs (6 atoms): from 4 s (72 k-points, spin-polarised) to 6 s (96 k-points) on 4 vCPUs (AMD EPYC), summing to 14 s.", "r²SCAN relaxation, 2 runs (6 atoms): 5 s (245 k-points, 2 steps) and 6 s (72 k-points, 7 steps) on 4 vCPUs (AMD EPYC).", "B3LYP relaxation, 2 runs (6 atoms): 14 s (9 k-points, 2 steps) and 51 s (3×3×3 k-mesh, 22 steps) on 16 vCPUs.", "r²SCAN single point with band energies, 2 runs (6 atoms, 24 k-points): 6 s (bands at 21 k-points) and 10 s (bands at 47 k-points) on 4 vCPUs (AMD EPYC).", "B3LYP single point with band energies (6 atoms, 16 k-points, bands at 3 k-points): 15 s on 16 vCPUs (Intel Xeon).", "Together these used 24 vCPU-minutes."]}}